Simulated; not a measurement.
{"formula": "Sr3Ce2HfN6", "space_group": "C2/m", "property": "effective masses", "method": {"name": "r²SCAN without spin–orbit coupling or phonons, as the bare bands' conductivity masses, averaged over each edge's carriers at 300 K", "program": "The DFT code and BoltzTraP2 26.3.1", "known_error": "We have no test on f bands, whose masses depend strongly on the functional."}, "notes": ["A carrier's mass is the harmonic mean over directions.", "The distance to the next band is the least at one k-point, among the states within 0.1 eV of the edge.", "Coordinates of k are in the reciprocal axes of the conventional cell.", "The remaining notes are on the crystal's structure and ground state.", "The gap in r²SCAN is typically 20 to 30% too narrow, by our tests."], "caution": "Some of these results are doubtful; see the notes after them.", "values": {"electron_mass_mₑ": 0.74, "electron_masses_by_direction_mₑ": {"at 12° from [101]": 0.66, "along b": 0.75, "at 14° from [10−1]": 0.83}, "electron_density_of_states_mass_mₑ": 1.4, "effective_density_of_conduction_states_at_300_K_per_cm3": 4.2e+19, "conduction_bottom_at": "zone-boundary point k = (0, 1, 0)", "distance_to_the_next_conduction_band_eV": 0.12, "hole_mass_mₑ": 1.6, "hole_masses_by_direction_mₑ": {"at 17° from a": 1.1, "along b": 1.6, "at 17° from the normal to the ab plane": 2.5}, "hole_density_of_states_mass_mₑ": 3.5, "effective_density_of_valence_states_at_300_K_per_cm3": 1.6e+20, "valence_top_at": "zone-boundary point k = (0, 1, 0)", "distance_to_the_next_valence_band_eV": 0.04}, "structure": {"cell": {"a": 6.126, "b": 10.614, "c": 6.29, "beta": 108.91}, "sites": [["Sr", "2a", 0, 0, 0], ["Sr", "4g", 0, 0.3363, 0], ["Ce", "4h", 0, 0.1669, 0.5], ["Hf", "2d", 0, 0.5, 0.5], ["N", "4i", 0.2512, 0, 0.7035], ["N", "8j", 0.2262, 0.3418, 0.704]], "relaxed_in": "r²SCAN", "starting_structure": "a calculated one from the Alexandria database"}, "ground_state": {"method": "r²SCAN", "program": "dft", "energy_above_hull_meV_per_atom": 21, "magnetic_order": "none"}, "notes_on_the_results": {"notes": ["The conduction band may be cerium's 4f, which r²SCAN misplaces."]}, "run_times": {"this_property": ["r²SCAN single point with band energies, 5 runs (12 atoms, 60 k-points): from 7 s (bands at 88 k-points) to 19 s (bands at 320 k-points) on 16 vCPUs (Intel Xeon), summing to 68 s.", "BoltzTraP2, band interpolation and Boltzmann transport (12 atoms, 9 bands, 583 irreducible k-points): 9 s on 4 vCPUs (AMD EPYC).", "Together these used 19 vCPU-minutes."]}}